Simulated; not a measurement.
{"material": "Ruddlesden–Popper Sr₅Ti₄O₁₃, as a (001) film clamped to the lattice of SrVO₃", "wanted": "its permittivity, soft modes and gap, as a capacitor's dielectric", "series": ["Ruddlesden–Popper Srₙ₊₁TiₙO₃ₙ₊₁, as a (001) film clamped to the lattice of SrVO₃: n changes", "Ruddlesden–Popper Sr₅Ti₄O₁₃, as a (001) film clamped to the lattice of an electrode: the electrode changes"], "method": "Plane-wave PAW DFT in VASP 6.6.1 (a patched build, r10), at 0 K and without spin, in a neutral periodic cell, Sr₁₀Ti₈O₂₆. It has a cutoff of 600 eV, mostly the GW potentials, a correction for Pulay stress, and 16 k-points, moved a quarter of a step off Γ. The learned potential PET-MAD searched for distortions from 33 shaken starts, and PBEsol relaxed its lowest minimum. Each functional relaxed the atoms and the lattice itself, and went on downhill wherever a vibration at Γ was unstable, alone or with a strain, whose stiffness was taken from the learned potential. So only distortions with this cell's period were tried. The film is a bulk cell with no surfaces, which can stretch and shear out of its plane. Its strain is counted from the stress-free cell's lattice in the same functional, made tetragonal at its own volume, and is positive in tension. The electrode gives only its lattice, which is relaxed in that functional without spin. The misfit is between the two crystals' lattices, each averaged to its ideal phase's symmetry. Force constants are by central differences: along all 129 directions in PBEsol, and along the soft and polar ones (23 in r²SCAN+rVV10 and 25 in the LDA) in the others, with PBEsol's between the rest. Optical permittivities and Born charges are by perturbation theory, which VASP doesn't have for meta-GGAs. So each permittivity that is labelled r²SCAN+rVV10 has that functional's structure and forces, but PBEsol's optical part and Born charges on that structure. For fields of 1 MV/cm, the atoms are relaxed at fixed strain under the field's forces on their zero-field Born charges, with the symmetry that the field leaves. Gaps are on a finer mesh through Γ. A hybrid's is for the r²SCAN+rVV10 structure, as PBEsol's gap there plus the hybrid's change from it on a coarse mesh. The dielectric-dependent hybrid is PBE0 with its share of exact exchange set to 1 over PBEsol's mean optical permittivity there.", "definitions": "Permittivities are relative and at fixed strain, for one domain with classical ions at 0 K, and have no part from moving walls, hopping defects or carriers. a, b and c are the conventional axes of the ideal Ruddlesden–Popper structure, as this cell deforms them. Where it shears them, values along a, b and c are along the three perpendicular directions that lie nearest to them. A mean is a third of the trace. A numerical range is for every force constant being 0.1 eV/Å² stiffer or softer, and a permittivity is given as over a value where a direction that carries a dipole is too flat to resolve. The permittivity between two fields is the change in electric displacement over the change in field, each applied to the relaxed cell. An axis's soft mode is the lowest transverse vibration that gives at least a tenth of the ions' permittivity along it, or else the one that gives most. Where several give about a tenth, a slight change in the forces can change which that is. Even with no strain, a film's plane can split equal vibrations, and so their share. A negative frequency is an imaginary one. A polar distortion is one that allows a polarisation which the ions on their ideal sites wouldn't, and may be only a dopant's off-centring. Shifts are from the nearest ideal sites, less the anions' mean shift. Their polarisation has no part from the electrons, and includes that of the atoms that move around a dopant or vacancy, which isn't ferroelectricity. Space groups hold within 0.012 Å, and coordinations are Hoppe's effective ones. A cell's framework is the bonds of the cations on Ti's sites, up to 1.3 times each one's mean length. The cell counts as its phase while it keeps most of the ideal framework's bonds, gains few others, and keeps roughly its shape, so it may be tilted, distorted, or rebuilt around a dopant.", "known_errors": ["Against measurements, where the first method is judged by marks that were set beforehand. In these checks alone, a cell with any polar distortion counts as having a 1/ε of 0, since none of the measured crystals is ferroelectric.", "1/ε of titanates and KTaO₃ at room temperature, in r²SCAN+rVV10, PBEsol and the LDA: 5 values are off by a mean 46%, 61% and 32%, or with signs −43%, −61% and −12% (mark 20%). That misses. Scored again afterwards, with each polar cell's own permittivity: 5 values are off by a mean 36%, 42% and 32%, or with signs −33%, −41% and −12%.", "1/ε of rutile, titanates and BaZrO₃ under 50 K, in r²SCAN+rVV10, PBEsol and the LDA: 6 values are off by a mean 32%, 49% and 31%, or with signs −27%, −49% and −2.7% (mark 20%). That misses.", "1/ε between undoped oxides or their axes, in r²SCAN+rVV10, PBEsol and the LDA: 20 changes are off by 23%, 24% and 26% of their mean size (mark 50%); the sign is right in 20, 20 and 20 of 20 (mark 80%). That passes. Scored again afterwards, with each polar cell's own permittivity: 20 changes are off by 24%, 26% and 26% of their mean size; the sign is right in 20, 19 and 20 of 20.", "Whether a crystal, alloy or strained film is ferroelectric when cold, in r²SCAN+rVV10, PBEsol and the LDA: it's right in 17, 15 and 17 of 19 (mark 80%). That passes.", "Anatase's soft mode under strain, with no measurement on strained rutile, in r²SCAN+rVV10, PBEsol and the LDA: 3 changes are off by 113%, 121% and 62% of their mean size (mark 50%); the sign is right in 3, 3 and 3 of 3 (mark 100%). That misses.", "SrTiO₃'s permittivity between ±1 MV/cm at room temperature, from a fit that is probably extrapolated, and which of two directions in rutile a field lowers more, in r²SCAN+rVV10, PBEsol and the LDA: 1 value is off by 39%, 54% and 17%, or with signs 39%, 54% and 17% (mark 30%); the sign is right in 1, 1 and 1 of 1 (mark 100%). That misses.", "Undoped oxides' soft modes at room temperature, in r²SCAN+rVV10, PBEsol and the LDA: 11 values are off by a mean 17%, 27% and 15%, or with signs −14%, −27% and −9% (mark 15%). That misses.", "Lattice constants from rutile to RuO₂, IrO₂ and SnO₂, in r²SCAN+rVV10, PBEsol and the LDA: 6 changes are off by 10%, 17% and 16% of their mean size (mark 20%); the sign is right in 6, 6 and 6 of 6 (mark 100%). That passes.", "Undoped oxides' lattice constants at room temperature, in r²SCAN+rVV10, PBEsol and the LDA: 12 values are off by a mean 0.2%, 0.3% and 1.2%, or with signs −0.2%, −0.3% and −1.2% (mark 0.5%). That passes.", "Undoped oxides' optical permittivity, which for the first method is PBEsol's on its structure, in r²SCAN+rVV10, PBEsol and the LDA: 7 values are off by a mean 15%, 16% and 15%, or with signs 15%, 16% and 15% (mark 10%). That misses.", "Undoped oxides' gaps, mostly optical ones, in HSE06, the dielectric-dependent hybrid, r²SCAN+rVV10, PBEsol and the LDA: 18 values are off by a mean 8%, 6%, 29%, 42% and 40%, or with signs −2.6%, 3.0%, −29%, −42% and −40% (mark 10%); 11 changes are off by 38%, 20%, 38%, 48% and 43% of their mean size (mark 50%); the sign is right in 10, 11, 10, 9 and 10 of 11 (mark 80%). That passes.", "A ferroelectric cell's permittivity is that of one frozen domain. So a dopant or strain that makes it more polar can lower it here, and yet raise it at room temperature, by bringing the Curie point nearer. No such permittivity has a check against measurements.", "A finer k-mesh moved a soft mode's force constant by up to 0.1 eV/Å² in rutile, anatase and SrTiO₃, which is about 3% of a permittivity of 100, and 30% of one of 1,000. Equivalent axes can differ by as much. Four cases were repeated whole on finer meshes, which moved their gaps by under 1%.", "In the first 63 repeats in Quantum ESPRESSO, with other potentials, PBEsol's 1/ε differed by a median 3%. Soft crystals differed more: KTaO₃'s permittivity was about 330 here and 2,500 there, and BaO's 109 and 75.", "The learned potential slightly favours polar forms. Of the first 135 cells that were searched again from another seed, two ended lower, by 1 and 4 meV per formula unit. "], "static_permittivity_normal_to_the_film": {"r²SCAN+rVV10": 71.1, "PBEsol": 77.9, "LDA": 60.2}, "static_permittivity_along_a_b_c": {"r²SCAN+rVV10": [92.3, 92.3, 71.1], "PBEsol": [111, 111, 77.9], "LDA": [83.2, 83.2, 60.2]}, "mean_static_permittivity": {"r²SCAN+rVV10": 85.2, "PBEsol": 99.9, "LDA": 75.5}, "optical_permittivity_along_a_b_c": {"PBEsol on the r²SCAN+rVV10 structure": [5.92, 5.92, 5.6], "PBEsol": [5.91, 5.91, 5.61], "LDA": [5.93, 5.93, 5.63]}, "normal to the film": {"static_permittivity's_numerical_range": {"r²SCAN+rVV10": [68.9, 73.7], "PBEsol": [75.1, 81.0], "LDA": [58.7, 61.9]}, "permittivity_between_fields_of_±1_MV_per_cm": {"r²SCAN+rVV10": 69.6, "PBEsol": 75.0, "LDA": 59.7}, "polarisation_gained_in_each_field_uC_per_cm2": {"r²SCAN+rVV10": [6.07, 6.07], "PBEsol": [6.55, 6.55], "LDA": [5.19, 5.19]}, "energy_stored_in_each_field_J_per_cm3": {"r²SCAN+rVV10": [3.01, 3.01], "PBEsol": [3.19, 3.19], "LDA": [2.59, 2.59]}}, "soft_mode_along_a_b_c_per_cm": {"r²SCAN+rVV10": [136, 136, 180], "PBEsol": [124, 124, 175], "LDA": [137, 137, 196]}, "its_share_of_the_ions'_permittivity": {"r²SCAN+rVV10": [0.17, 0.17, 0.75], "PBEsol": [0.28, 0.28, 0.73], "LDA": [0.17, 0.17, 0.76]}, "the_cell's_lowest_and_highest_optical_vibration_per_cm": {"PBEsol": [63, 854]}, "gap_eV": {"r²SCAN+rVV10": 2.41, "PBEsol": 2.04, "LDA": 2.06, "HSE06": 3.55, "dielectric-dependent hybrid": 3.57}, "dielectric-dependent_hybrid's_share_of_exact_exchange": 0.172, "space_group": {"r²SCAN+rVV10": "Ccce", "PBEsol": "Ccce", "LDA": "Ccce"}, "a_b_c_A": {"r²SCAN+rVV10": [3.818, 3.818, 36.42], "PBEsol": [3.811, 3.811, 36.386], "LDA": [3.776, 3.776, 36.064]}, "angles_deg": {"r²SCAN+rVV10": [90.0, 90.0, 90.0], "PBEsol": [90.0, 90.0, 90.0], "LDA": [90.0, 90.0, 90.0]}, "volume_per_formula_unit_A3": {"r²SCAN+rVV10": 265.49, "PBEsol": 264.17, "LDA": 257.13}, "mean_polar_shift_of_Ti_along_a_b_c_A": {"r²SCAN+rVV10": [0.0, 0.0, 0.0], "PBEsol": [0.0, 0.0, 0.0], "LDA": [0.0, 0.0, 0.0]}, "mean_angle_at_the_anions_that_join_octahedra_deg": {"r²SCAN+rVV10": 172.5, "PBEsol": 170.7, "LDA": 169.9}, "as_a_film": {"normal_along_a_b_c": [0.0, 0.0, 1.0], "electrode's_a_A": {"r²SCAN+rVV10": [3.818], "PBEsol": [3.811], "LDA": [3.776]}, "strain_of_a_that_sets_the_plane_percent": {"r²SCAN+rVV10": [-1.91], "PBEsol": [-1.94], "LDA": [-1.86]}, "mean_stress_in_the_plane_GPa": {"r²SCAN+rVV10": -6.5, "PBEsol": -6.0, "LDA": -6.2}, "energy_over_the_stress-free_cell_meV_per_formula_unit": {"r²SCAN+rVV10": 207.1, "PBEsol": 197.5, "LDA": 191.2}}, "what_explains_them_in_r²SCAN+rVV10": {"by_element": {"Sr": {"mean_bond_A": 2.68, "shortest_bond_A": 2.492, "coordination": 10.3, "largest_shift_A": 0.04, "mean_PBEsol_born_charge_along_a_b_c_e": [2.47, 2.47, 2.66]}, "Ti": {"mean_bond_A": 1.937, "shortest_bond_A": 1.912, "coordination": 5.9, "largest_shift_A": 0.05, "mean_PBEsol_born_charge_along_a_b_c_e": [7.33, 7.33, 6.12]}, "O": {"largest_shift_A": 0.24, "mean_PBEsol_born_charge_along_a_b_c_e": [-3.21, -3.21, -2.91]}}, "framework's_bonds": {"ideal": 48, "lost": 0, "new": 0}, "valence_edge": {"over_the_mean_potential_at_the_oxygen_cores_eV": 122.07, "elements'_shares": {"O": 0.96}}, "conduction_edge": {"over_the_mean_potential_at_the_oxygen_cores_eV": 124.48, "elements'_shares": {"Ti": 0.95}}}, "changes": {"from": "Ruddlesden–Popper Sr₅Ti₄O₁₃, as a (001) film at 0% biaxial strain", "1000 over the static permittivity normal to the film": {"r²SCAN+rVV10": -6.5, "PBEsol": -6.7, "LDA": -6.0, "methods_agree_on_the_sign": "yes"}, "1000 over the mean static permittivity": {"r²SCAN+rVV10": 9.2, "PBEsol": 9.2, "LDA": 8.4, "methods_agree_on_the_sign": "yes"}, "the permittivity between fields of ±1 MV/cm normal to the film": {"r²SCAN+rVV10": 21.4, "PBEsol": 24.1, "LDA": 15.6, "methods_agree_on_the_sign": "yes"}, "the gap, in eV": {"r²SCAN+rVV10": 0.16, "PBEsol": 0.2, "LDA": 0.22, "HSE06": 0.17, "dielectric-dependent hybrid": 0.18, "methods_agree_on_the_sign": "yes"}}, "r²SCAN+rVV10_structure": {"cell_A": [[3.818, 3.818, 0.0], [3.818, -3.818, 0.0], [-1.909, -1.909, -18.21]], "fractional_positions": {"Sr": "0.2135 0.5000 0.4271; 0.1085 0.5000 0.2169; 0.0000 0.5000 0.0000; 0.7135 0.0000 0.4271; 0.2865 0.0000 0.5729; 0.6085 0.0000 0.2169; 0.3915 0.0000 0.7831; 0.5000 0.0000 0.0000; 0.7865 0.5000 0.5729; 0.8915 0.5000 0.7831", "Ti": "0.3362 0.5000 0.6723; 0.4455 0.5000 0.8911; 0.1638 0.0000 0.3277; 0.8362 0.0000 0.6723; 0.0545 0.0000 0.1089; 0.9455 0.0000 0.8911; 0.6638 0.5000 0.3277; 0.5545 0.5000 0.1089", "O": "0.0736 0.2634 0.6739; 0.1004 0.7634 0.6739; 0.2267 0.2189 0.8912; 0.1644 0.7189 0.8912; 0.2820 0.5000 0.5639; 0.3913 0.5000 0.7827; 0.4264 0.2366 0.3261; 0.5736 0.2366 0.6739; 0.2733 0.2811 0.1088; 0.7267 0.2811 0.8912; 0.2180 0.0000 0.4361; 0.7820 0.0000 0.5639; 0.1087 0.0000 0.2173; 0.8913 0.0000 0.7827; 0.0000 0.0000 0.0000; 0.3996 0.7366 0.3261; 0.6004 0.7366 0.6739; 0.3356 0.7811 0.1088; 0.6644 0.7811 0.8912; 0.8996 0.7634 0.3261; 0.9264 0.2634 0.3261; 0.8356 0.7189 0.1088; 0.7733 0.2189 0.1088; 0.7180 0.5000 0.4361; 0.6087 0.5000 0.2173; 0.5000 0.5000 0.0000"}}, "run_times": ["a search with the learned potential PET-MAD, 3 runs (20 to 44 atoms): 65 to 276 s each on 16 vCPUs (AMD EPYC).", "PBEsol relaxation in VASP, 7 runs (44 atoms): 725 to 1,420 s each on 32 vCPUs (AMD EPYC).", "PBEsol forces on displaced atoms in VASP, 20 runs (44 atoms): 799 to 4,051 s each on 32 vCPUs (AMD EPYC, Intel Xeon).", "PBEsol relaxation in VASP (20 atoms): 688 s on 16 vCPUs (AMD EPYC).", "r²SCAN+rVV10 relaxation in VASP, 2 runs (44 atoms): 3,390 to 5,275 s each on 32 vCPUs (AMD EPYC).", "PBEsol permittivity and Born charges by perturbation theory in VASP, 3 runs (44 atoms): 4,455 to 7,466 s each on 32 vCPUs (AMD EPYC, Intel Xeon).", "r²SCAN+rVV10 forces on displaced atoms in VASP, 19 runs (44 atoms): 844 to 2,172 s each on 32 vCPUs (AMD EPYC, Intel Xeon).", "r²SCAN+rVV10 relaxation in VASP (20 atoms): 1,562 s on 16 vCPUs (Intel Xeon).", "r²SCAN+rVV10 relaxation under constant forces in VASP, 2 runs (44 atoms): 2,811 to 3,089 s each on 32 vCPUs (AMD EPYC).", "r²SCAN+rVV10 levels on a fine mesh in VASP (44 atoms): 750 s on 32 vCPUs (AMD EPYC).", "PBEsol relaxation under constant forces in VASP (44 atoms): 1,046 s on 32 vCPUs (AMD EPYC).", "PBEsol levels on a fine mesh in VASP, 3 runs (44 atoms): 337 to 508 s each on 32 vCPUs (AMD EPYC, Intel Xeon).", "LDA relaxation in VASP, 2 runs (44 atoms): 873 to 1,126 s each on 32 vCPUs (AMD EPYC, Intel Xeon).", "LDA forces on displaced atoms in VASP, 7 runs (44 atoms): 533 to 2,112 s each on 32 vCPUs (AMD EPYC).", "LDA relaxation in VASP (20 atoms): 1,064 s on 16 vCPUs (AMD EPYC).", "LDA permittivity and Born charges by perturbation theory in VASP (44 atoms): 5,993 s on 32 vCPUs (Intel Xeon).", "LDA relaxation under constant forces in VASP (44 atoms): 1,209 s on 32 vCPUs (AMD EPYC).", "LDA levels on a fine mesh in VASP (44 atoms): 442 s on 32 vCPUs (AMD EPYC).", "HSE06 single point in VASP, 2 runs (44 atoms): 2,619 to 3,615 s each on 32 vCPUs (AMD EPYC).", "dielectric-dependent hybrid single point in VASP (44 atoms): 2,317 s on 32 vCPUs (AMD EPYC)."]}